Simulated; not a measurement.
{"formula": "In2Ge2O7", "space_group": "Fd-3m", "property": "point defect", "of": {"defect": "Ge on In's site"}, "method": {"name": "DD-RSH-CAM supercell at one k-point, with the atoms held where r²SCAN left them after a search in PBEsol, and corrected for its size", "program": "VASP 6.6.1, with our DFT code for the band gap and the permittivities, and pydefect 0.10.1 for the correction", "known_error": "This sort of defect wasn't checked systematically, but donors' levels deeper than 0.1 eV were 0.4 eV from measured ones on average, and anion vacancies' 0.2 eV."}, "notes": ["Charges from +1 to −1 were calculated, in a supercell of 88 atoms whose images lie 9.7 Å apart. There, at one mean-value k-point, away from Γ, VASP relaxed twelve defect structures with PBEsol, and then, with r²SCAN, the best at each charge that the defect held. A relaxation stops, often at its first step in the second functional, once it is predicted to gain under 4 meV more in the first or 8 meV in the second, and that gain is counted. One that runs out of steps may have up to 50 meV left. The size correction (after Kumagai and Oba) uses a static permittivity of 19.8.", "VASP then ran DD-RSH-CAM on four of the defect's structures and on the perfect cell, with the atoms held. Those are the states that were stable in r²SCAN or might become so, and the hybrid hasn't tested any other charge. The valence-band top is the perfect cell's highest level, moved by r²SCAN's step from its k-point to the true top, and the gap of 4.1 eV is DD-RSH-CAM's by our DFT code. DD-RSH-CAM's share of exact exchange falls from 100% at short range to 23% at long range, which is the inverse of the crystal's electronic permittivity, and is half way between at 0.3 Å.", "Only the nearest neighbours are listed, so longer bonds may be left out.", "In our tests on nine oxides of Zn, Cd or main-group metals, DD-RSH-CAM's gap was always wider than the measured one, by 0.7 eV on average. So this gap may be too wide, and levels may lie nearer one edge or both than is given.", "The remaining notes are on the crystal's structure and ground state.", "The gap of an oxide of Zn, Cd, In or tetravalent Sn in r²SCAN is often half the real one."], "caution": "Some of these results are doubtful; see the notes after them.", "structure": {"origin_choice": 2, "cell": {"a": 9.738}, "sites": [["In", "16c", 0, 0, 0], ["Ge", "16d", 0.5, 0.5, 0.5], ["O", "8a", 0.125, 0.125, 0.125], ["O", "48f", 0.4214, 0.125, 0.125]], "relaxed_in": "r²SCAN", "starting_structure": "a calculated one from the Materials Project"}, "values": {"host_band_gap_eV": 4.15, "stable_charges": null, "transition_levels": [{"charges": "+1/-1", "above_valence_band_eV": null, "below_conduction_band_eV": null}]}, "ground_state": {"method": "r²SCAN", "program": "our DFT code", "energy_above_hull_meV_per_atom": 0, "magnetic_order": "none"}, "notes_on_the_results": {"notes": ["As the Fermi level rises through the gap, the defect's charge seems to go from +1 to −1. (+1/−1) isn't settled: at a charge of 0, the study in r²SCAN, with self-interaction taken out, traps its electron, and the hybrid binds it less than that study does, and by under 0.6 eV if at all, on a structure from that study. Whatever that state's energy, the charges +1 and −1 cross 3.97 eV above the valence-band top and 0.18 eV below the conduction-band bottom, so the donor level is at least that deep. The charge of −1 may not be stable at all, since the state at a charge of 0 may lie lower.", "Counting from the valence-band top, the study from r²SCAN's energies, in HSE06's gap of 3.1 eV, has (+1/0) at 2.66 eV. That puts (+1/0) 0.43 eV below HSE06's conduction-band bottom. That study's energy at a charge of 0 isn't plain r²SCAN's, whose self-interaction tends to spread a carrier. The trapped electron's energy is taken from its orbital, as calculated in the same structure without that carrier. Not all of that study's levels are settled.", "At a charge of +1, it has 5 O at 1.86 to 1.92 Å, where In had 8 O at 2.11 to 2.40 Å (of which 3 O are now 2.93 to 3.22 Å away), and lies 0.7 Å off the site. At a charge of −1, it has 8 O at 2.19 to 2.54 Å, where In had 8 O at 2.11 to 2.40 Å.", "With self-interaction taken out, the study in r²SCAN traps an electron 0.43 eV from the conduction-band bottom, at a charge of 0. Methods can differ by half an eV or more on such a carrier, even on one structure.", "These further numbers aren't settled. A state at a charge of 0 isn't counted, since a carrier is bound less than in r²SCAN with its self-interaction taken out. If it is counted, then by DD-RSH-CAM's own states, at +1, 0 and −1, (+1/0) lies 0.00 eV inside the conduction band.", "No starting structure put a second electron into the first one's distortion, so a state with two may lie lower than any here, which would deepen its level or add one."]}, "run_times": {"this_property": ["Our DFT code, r²SCAN DFPT permittivity and Born charges with their ground state (22 atoms, 4×4×4 k-mesh, further k-points of its own for the field's response): 1.9 min on 4 vCPUs (Intel Xeon Platinum 8259CL).", "Our DFT code, RPA@r²SCAN dielectric matrix at one q-point with its ground state (22 atoms, 4 k-points, 963 empty bands, 150 eV screening cutoff): 11 s on 16 vCPUs (AMD EPYC).", "Our DFT code, DD-RSH-CAM single point (22 atoms, 4×4×4 k-mesh): 31 s on 16 vCPUs (AMD EPYC).", "Our DFT code, DD-RSH-CAM's screened stand-in single point with band energies (22 atoms, 4×4×4 k-mesh, bands at 1 k-point): 56 s on 16 vCPUs (Intel Xeon).", "Our DFT code, r²SCAN single point (22 atoms, 4×4×4 k-mesh): 5 s on 4 vCPUs (AMD EPYC 9R45).", "Our DFT code, HSE06 single point with band energies (22 atoms, 4×4×4 k-mesh, bands at 1 k-point): 37 s on 16 vCPUs (AMD EPYC).", "Our DFT code, r²SCAN single point with band energies (22 atoms, 5×5×5 k-mesh, bands at 4 k-points): 7 s on 4 vCPUs (AMD EPYC 9R45).", "Our DFT code, r²SCAN DFPT Γ-point phonons, permittivity and Born charges with their ground state (22 atoms, 4×4×4 k-mesh, further k-points of its own for the field's response): 2.2 min on 4 vCPUs (Intel Xeon).", "pydefect, finite-size charge corrections, 22 runs: 2 to 5 s each on 4 vCPUs (AMD EPYC), summing to 66 s.", "Its runs, timed or not, include those on the perfect crystal, and the semilocal search for the defect's structures."]}}